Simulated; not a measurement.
{"material": "Y₀.₅Bi₀.₅LuO₃/SrHf₀.₂₅Sn₀.₇₅O₃ on Y₀.₅Bi₀.₅LuO₃(001)", "family": "junctions of perovskite oxides", "design": {"substrate": "Y0.5Bi0.5LuO3", "face": "001", "first": "Y0.5Bi0.5LuO3", "second": "SrHf0.25Sn0.75O3"}, "junction": "Y₀.₅Bi₀.₅LuO₃/SrHf₀.₂₅Sn₀.₇₅O₃ on Y₀.₅Bi₀.₅LuO₃(001)", "structure": "perovskite", "substrate": "Y₀.₅Bi₀.₅LuO₃", "face": "(001)", "method": {"program": "dft", "version": "0.2.0 for most permittivities and relaxations of superlattices", "settings": "PAW at 520 eV. Each layer is relaxed in r²SCAN as a strained bulk crystal. Its band edges are those of a dielectric-dependent hybrid, which is PBE0 with its share of exact exchange set once to the inverse of the layer's electronic permittivity in r²SCAN. r²SCAN adds the shifts from a finer k-mesh and from spin–orbit coupling. The potentials at the atoms of an r²SCAN superlattice line up the two layers, whose middles are held while the interfaces relax, and the barriers are the mean of its two interfaces'."}, "check_against_measurements": {"summary": "The barrier for holes was compared with five measured junctions (Schafranek et al., 2011; Treske et al., 2015; Baniecki et al., 2017; Kim et al., 2019; Hoffmann et al., 2026), which are too few for a verdict. Two of the five are photoemission values that their authors think 0.3 and 0.4 eV too small, and two more junctions were left out since laboratories disagree. Its mean error was 0.58 eV in a value, more than the measured values' mean size of 0.34 eV, and 0.43 eV in a change between two junctions, which beats predicting no change (0.73 eV) only through one of the five. Two barriers calculated as 1.1 eV were measured as 0.16 and 0.30 eV, and one calculated as −0.54 eV as 0.15 eV. HSE06, which hadn't been chosen beforehand, did better on the same five, with 0.37 eV in a value and 0.16 eV in a change. The barrier for electrons did worse than predicting no change, with a mean error of 1.2 eV on six junctions, whose values were derived from valence offsets and gaps, or from tunnelling fits that their authors call underestimates (Kim et al., 2017 and 2019; Cho et al., 2021). Alloys and the gaps are unchecked.", "properties": {"barrier for holes": {"bar": "missed, with too few cases, an error in a change of 0.43 eV, against a bar of 0.35 and 0.73 for predicting no change, and an error in a value of 0.58 eV, against a bar of 0.17", "least_change_taken_as_resolved": "0.75 eV"}}, "failed": {"barrier for electrons": "an error in a change of 0.83 eV, against a bar of 0.13 and 0.27 for predicting no change"}}, "warnings": "An alloy is one small ordered cell, the interfaces are undoped, and the atoms don't vibrate. Whether a layer could be grown, or would relax its strain, separate or take another structure, is untested. Each bulk layer keeps a centre of inversion, so a ferroelectric is calculated unpolarised. The superlattice's free planes can polarise. In five junctions with a titanate, barring their moves in the plane changed the r²SCAN line-up by up to 0.05 eV. Relaxed in the DFT code's r²SCAN, eleven alloys' lattice constants lay from 0.1% below to 0.8% above the interpolated ones, so an alloy's strains can be out by that much. Two B cations in equal amounts are in rock-salt order, whose gap may be far from a random alloy's. The layers share an AO plane at one interface and a BO₂ plane at the other, and the barriers are the mean of the two. Those planes leave no charge even where the cations' valences differ, so any electron gas is left out.", "definitions": "The barrier for electrons is the second layer's conduction edge less the first's, and that for holes is the first's valence edge less the second's. Of the four methods, the last is the result, and the only one that the check against measurements speaks of. The substrate only sets the lattice in the plane. Strain is positive under tension, against a lattice that in an alloy is interpolated linearly between calculated ones.", "barriers_from_the_first_layer_into_the_second_eV": {"r²SCAN": {"electrons": -1.217, "holes": 0.958}, "HSE06": {"electrons": -1.254, "holes": 1.207}, "dielectric-dependent hybrid": {"electrons": -1.149, "holes": 1.449}, "that hybrid with spin–orbit coupling": {"electrons": -0.539, "holes": 1.477}}, "calculated_alignment": "staggered (type II)", "layers": [{"material": "Y₀.₅Bi₀.₅LuO₃", "is_an_ordered_model_of_an_alloy": true, "strains_along_the_cell_vectors_in_the_plane_percent": [0.0, 0.0], "principal_strains_in_the_plane_percent": [0.0, 0.0], "strain_along_the_growth_percent": 0.03, "mean_bonds_A": {"Lu–O": 2.218}, "mean_B_O_B_angles_degrees": {"in the plane": 137.4, "across the plane": 133.8}, "electronic_permittivity_r2scan": 4.8, "share_of_exact_exchange": 0.208, "orbitals_of_the_edges_r2scan": {"valence": {"O 2p": 0.797, "Lu 4f": 0.051, "Bi 6s": 0.143}, "conduction": {"O 2s": 0.1, "O 2p": 0.195, "Lu 6s": 0.024, "Lu 5d": 0.126, "Y 4d": 0.056, "Bi 6p": 0.492}}, "gap_eV": {"r²SCAN": 3.61, "HSE06": 4.348, "dielectric-dependent hybrid": 4.757, "that hybrid with spin–orbit coupling": 4.124}, "structure_before_relaxing_A": {"symbols": ["O", "O", "O", "O", "O", "O", "O", "O", "O", "O", "O", "O", "Lu", "Lu", "Lu", "Lu", "Y", "Bi", "Y", "Bi"], "cell": [[5.819, 0.0, 0.0], [0.0, 5.819, 0.0], [0.0, 0.0, 8.229]], "positions": [[1.309275, 1.600225, -0.205733], [4.218775, 1.309275, 0.205733], [1.600225, 4.509725, -0.205733], [4.509725, 4.218775, 0.205733], [0.290939, 0.0, 2.05725], [2.618561, 2.9095, 2.05725], [1.309275, 1.600225, 4.320233], [4.218775, 1.309275, 3.908767], [1.600225, 4.509725, 4.320233], [4.509725, 4.218775, 3.908767], [-0.290939, 0.0, 6.17175], [3.200439, 2.9095, 6.17175], [0.0, 0.0, 0.0], [2.9095, 2.9095, 0.0], [0.0, 0.0, 4.1145], [2.9095, 2.9095, 4.1145], [2.9095, 0.0, 2.05725], [0.0, 2.9095, 2.05725], [2.9095, 0.0, 6.17175], [0.0, 2.9095, 6.17175]]}, "structure_after_relaxing_A": {"symbols": ["O", "O", "O", "O", "O", "O", "O", "O", "O", "O", "O", "O", "Lu", "Lu", "Lu", "Lu", "Y", "Bi", "Y", "Bi"], "cell": [[5.819, 0.0, 0.0], [0.0, 5.819, 0.0], [0.0, 0.0, 8.231553]], "positions": [[1.105264, 1.800941, 7.610192], [3.923597, 1.036503, 0.536292], [1.895403, 4.782497, 7.695261], [4.713736, 4.018059, 0.621361], [0.835762, 0.249055, 2.057888], [2.126365, 3.322471, 2.057888], [1.105264, 1.800941, 4.737137], [3.923597, 1.036503, 3.579484], [1.895403, 4.782497, 4.652069], [4.713736, 4.018059, 3.494416], [4.983238, -0.249055, 6.173665], [3.692635, 2.496529, 6.173665], [0.0, 0.0, -0.0], [2.9095, 2.9095, -0.0], [0.0, 0.0, 4.115776], [2.9095, 2.9095, 4.115776], [2.95836, -0.273356, 2.057888], [-0.072663, 2.717588, 2.057888], [2.86064, 0.273356, 6.173665], [0.072663, 3.101412, 6.173665]]}}, {"material": "SrHf₀.₂₅Sn₀.₇₅O₃", "is_an_ordered_model_of_an_alloy": true, "strains_along_the_cell_vectors_in_the_plane_percent": [1.43, 1.43], "principal_strains_in_the_plane_percent": [1.43, 1.43], "strain_along_the_growth_percent": -1.04, "mean_bonds_A": {"Hf–O": 2.081, "Sn–O": 2.073}, "mean_B_O_B_angles_degrees": {"in the plane": 160.3, "across the plane": 156.7}, "electronic_permittivity_r2scan": 3.98, "share_of_exact_exchange": 0.252, "orbitals_of_the_edges_r2scan": {"valence": {"O 2p": 0.993}, "conduction": {"O 2s": 0.232, "O 2p": 0.2, "Hf 6s": 0.031, "Sn 5s": 0.407, "Sr 4s": 0.008, "Sr 5s": 0.115}}, "gap_eV": {"r²SCAN": 3.351, "HSE06": 4.3, "dielectric-dependent hybrid": 5.056, "that hybrid with spin–orbit coupling": 5.061}, "structure_before_relaxing_A": {"symbols": ["O", "O", "O", "O", "O", "O", "O", "O", "O", "O", "O", "O", "Hf", "Sn", "Sn", "Sn", "Sr", "Sr", "Sr", "Sr"], "cell": [[5.819, 0.0, 0.0], [0.0, 5.819, 0.0], [0.0, 0.0, 8.045201]], "positions": [[1.309275, 1.600225, -0.201114], [4.218775, 1.309275, 0.201114], [1.600225, 4.509725, -0.201114], [4.509725, 4.218775, 0.201114], [0.290974, 0.0, 2.0113], [2.618526, 2.9095, 2.0113], [1.309275, 1.600225, 4.223714], [4.218775, 1.309275, 3.821487], [1.600225, 4.509725, 4.223714], [4.509725, 4.218775, 3.821487], [-0.290974, 0.0, 6.033901], [3.200474, 2.9095, 6.033901], [0.0, 0.0, 0.0], [2.9095, 2.9095, 0.0], [0.0, 0.0, 4.022601], [2.9095, 2.9095, 4.022601], [2.9095, 0.0, 2.0113], [0.0, 2.9095, 2.0113], [2.9095, 0.0, 6.033901], [0.0, 2.9095, 6.033901]]}, "structure_after_relaxing_A": {"symbols": ["O", "O", "O", "O", "O", "O", "O", "O", "O", "O", "O", "O", "Hf", "Sn", "Sn", "Sn", "Sr", "Sr", "Sr", "Sr"], "cell": [[5.819, 0.0, 0.0], [0.0, 5.819, 0.0], [-0.002134, 0.020294, 8.029279]], "positions": [[1.317952, 1.618505, 7.755054], [4.21824, 1.317926, 0.280185], [1.598627, 4.521368, 7.749094], [4.498914, 4.22079, 0.274225], [0.387387, 0.071001, 2.022839], [2.485174, 3.006902, 2.013574], [1.30151, 1.619444, 4.311196], [4.206451, 1.312963, 3.707927], [1.610416, 4.526331, 4.321353], [4.515356, 4.219851, 3.718083], [5.42948, -0.050706, 6.00644], [3.331692, 2.832392, 6.015705], [0.0, -0.0, 0.0], [2.9095, 2.9095, 0.0], [-0.001067, 0.010147, 4.01464], [2.908433, 2.919647, 4.01464], [2.932337, -0.136954, 2.017661], [-0.038305, 2.78284, 2.020067], [2.88453, 0.157249, 6.011618], [0.036171, 3.056455, 6.009212]]}}], "superlattice": {"thicknesses_A": {"SrHf₀.₂₅Sn₀.₇₅O₃": 22.1, "Y₀.₅Bi₀.₅LuO₃": 26.8}, "atoms_held": [1, 3, 6, 8, 11, 14, 17, 20, 23, 26, 29, 31, 34, 36, 39, 42, 45, 48, 51, 53, 56, 59, 63, 66, 70, 73, 76, 79, 82, 85, 89, 92, 95, 98, 102, 105, 108, 111, 115, 118], "structure_before_relaxing_A": {"symbols": ["O", "O", "O", "O", "O", "O", "O", "O", "O", "O", "O", "O", "O", "O", "O", "O", "O", "O", "O", "O", "O", "O", "O", "O", "O", "O", "O", "O", "O", "O", "O", "O", "O", "Hf", "Hf", "Hf", "Sn", "Sn", "Sn", "Sn", "Sn", "Sn", "Sn", "Sn", "Sr", "Sr", "Sr", "Sr", "Sr", "Sr", "Sr", "Sr", "Sr", "Sr", "Sr", "O", "O", "O", "O", "O", "O", "O", "O", "O", "O", "O", "O", "O", "O", "O", "O", "O", "O", "O", "O", "O", "O", "O", "O", "O", "O", "O", "O", "O", "O", "O", "O", "O", "O", "O", "O", "O", "O", "O", "Lu", "Lu", "Lu", "Lu", "Lu", "Lu", "Lu", "Lu", "Lu", "Lu", "Lu", "Lu", "Lu", "Y", "Y", "Y", "Bi", "Bi", "Bi", "Y", "Y", "Y", "Y", "Bi", "Bi", "Bi"], "cell": [[5.819, 0.0, 0.0], [0.0, 5.819, 0.0], [-0.005868, 0.055808, 48.833065]], "positions": [[1.314217, 1.654019, 48.558839], [1.317952, 1.618505, 7.755054], [1.315818, 1.638799, 15.784333], [4.216106, 1.33822, 8.309464], [4.213972, 1.358514, 16.338743], [1.594892, 4.556882, 48.552879], [1.598627, 4.521368, 7.749094], [1.596493, 4.541662, 15.778373], [4.49678, 4.241084, 8.303504], [4.494646, 4.261378, 16.332783], [0.387387, 0.071001, 2.022839], [0.385253, 0.091295, 10.052118], [0.383119, 0.111589, 18.081397], [2.485174, 3.006902, 2.013574], [2.48304, 3.027196, 10.042853], [2.480906, 3.04749, 18.072132], [1.30151, 1.619444, 4.311196], [1.299376, 1.639738, 12.340475], [1.297242, 1.660032, 20.369754], [4.206451, 1.312963, 3.707927], [4.204317, 1.333257, 11.737206], [4.202183, 1.353551, 19.766485], [1.610416, 4.526331, 4.321353], [1.608282, 4.546625, 12.350632], [1.606148, 4.566919, 20.379911], [4.515356, 4.219851, 3.718083], [4.513222, 4.240145, 11.747362], [4.511088, 4.260439, 19.776641], [5.42948, 5.768294, 6.00644], [5.427346, 5.788588, 14.035719], [3.331692, 2.832392, 6.015705], [3.329558, 2.852686, 14.044984], [3.327424, 2.87298, 22.074263], [-0.0, -0.0, -0.0], [5.816866, 0.020294, 8.029279], [5.814732, 0.040588, 16.058558], [2.907366, 2.929794, 8.029279], [2.905232, 2.950088, 16.058558], [5.817933, 0.010147, 4.01464], [5.815799, 0.030441, 12.043919], [5.813665, 0.050735, 20.073198], [2.908433, 2.919647, 4.01464], [2.906299, 2.939941, 12.043919], [2.904165, 2.960235, 20.073198], [2.932337, 5.682046, 2.017661], [2.930203, 5.70234, 10.04694], [2.928069, 5.722634, 18.076219], [5.780695, 2.78284, 2.020067], [5.778561, 2.803134, 10.049346], [5.776427, 2.823428, 18.078625], [2.88453, 0.157249, 6.011618], [2.882396, 0.177543, 14.040897], [0.036171, 3.056455, 6.009212], [0.034037, 3.076749, 14.038491], [0.031903, 3.097043, 22.06777], [1.099396, 1.856749, 23.517045], [1.099396, 1.856749, 31.748598], [1.099396, 1.856749, 39.980151], [3.917728, 1.092311, 24.674698], [3.917728, 1.092311, 32.906251], [3.917728, 1.092311, 41.137804], [3.923597, 1.036503, 0.536292], [1.889534, 4.838306, 23.602114], [1.889534, 4.838306, 31.833667], [1.889535, 4.838306, 40.06522], [4.707868, 4.073868, 24.759767], [4.707868, 4.073868, 32.99132], [4.707868, 4.073868, 41.222873], [4.713736, 4.018059, 0.621361], [0.829894, 0.304863, 26.196294], [0.829894, 0.304863, 34.427847], [0.829894, 0.304863, 42.6594], [2.120496, 3.37828, 26.196294], [2.120496, 3.37828, 34.427847], [2.120496, 3.37828, 42.6594], [1.099396, 1.85675, 28.875543], [1.099396, 1.85675, 37.107096], [1.099396, 1.856749, 45.338649], [3.917729, 1.092311, 27.71789], [3.917729, 1.092311, 35.949443], [3.917729, 1.092311, 44.180996], [1.889535, 4.838306, 28.790475], [1.889535, 4.838306, 37.022028], [1.889534, 4.838306, 45.253581], [4.707868, 4.073868, 27.632822], [4.707868, 4.073868, 35.864375], [4.707868, 4.073868, 44.095928], [4.97737, 5.625754, 22.080518], [4.97737, 5.625754, 30.312071], [4.97737, 5.625753, 38.543624], [4.97737, 5.625754, 46.775177], [3.686766, 2.552338, 30.312071], [3.686766, 2.552338, 38.543624], [3.686766, 2.552338, 46.775177], [5.813132, 0.055808, 24.138406], [5.813132, 0.055808, 32.369959], [5.813132, 0.055808, 40.601512], [2.903632, 2.965309, 24.138406], [2.903632, 2.965308, 32.369959], [2.903632, 2.965308, 40.601512], [2.9095, 2.9095, 0.0], [5.813132, 0.055808, 28.254182], [5.813132, 0.055808, 36.485735], [5.813132, 0.055808, 44.717288], [2.903632, 2.965309, 28.254182], [2.903632, 2.965309, 36.485735], [2.903632, 2.965308, 44.717288], [2.952492, 5.601452, 26.196294], [2.952492, 5.601453, 34.427847], [2.952492, 5.601453, 42.6594], [5.740468, 2.773396, 26.196294], [5.740468, 2.773397, 34.427847], [5.740468, 2.773396, 42.6594], [2.854772, 0.329164, 22.080518], [2.854772, 0.329164, 30.312071], [2.854772, 0.329164, 38.543624], [2.854772, 0.329164, 46.775177], [0.066794, 3.157221, 30.312071], [0.066794, 3.15722, 38.543624], [0.066794, 3.157221, 46.775177]]}, "structure_after_relaxing_A": {"symbols": ["O", "O", "O", "O", "O", "O", "O", "O", "O", "O", "O", "O", "O", "O", "O", "O", "O", "O", "O", "O", "O", "O", "O", "O", "O", "O", "O", "O", "O", "O", "O", "O", "O", "Hf", "Hf", "Hf", "Sn", "Sn", "Sn", "Sn", "Sn", "Sn", "Sn", "Sn", "Sr", "Sr", "Sr", "Sr", "Sr", "Sr", "Sr", "Sr", "Sr", "Sr", "Sr", "O", "O", "O", "O", "O", "O", "O", "O", "O", "O", "O", "O", "O", "O", "O", "O", "O", "O", "O", "O", "O", "O", "O", "O", "O", "O", "O", "O", "O", "O", "O", "O", "O", "O", "O", "O", "O", "O", "O", "Lu", "Lu", "Lu", "Lu", "Lu", "Lu", "Lu", "Lu", "Lu", "Lu", "Lu", "Lu", "Lu", "Y", "Y", "Y", "Bi", "Bi", "Bi", "Y", "Y", "Y", "Y", "Bi", "Bi", "Bi"], "cell": [[5.819, 0.0, 0.0], [0.0, 5.819, 0.0], [-0.005868, 0.055808, 48.833065]], "positions": [[1.098613, 1.750725, 48.308187], [1.317952, 1.618505, 7.755054], [1.315744, 1.63458, 15.789839], [4.216106, 1.33822, 8.309464], [4.213725, 1.357308, 16.336741], [1.774975, 4.82798, 48.311597], [1.598627, 4.521368, 7.749094], [1.587937, 4.530215, 15.771749], [4.49678, 4.241084, 8.303504], [4.488485, 4.259318, 16.327091], [0.387246, 0.106147, 1.977668], [0.385253, 0.091295, 10.052118], [0.414423, 0.110507, 18.093358], [2.491825, 3.031285, 2.046197], [2.48304, 3.027196, 10.042853], [2.450711, 3.075521, 18.094597], [1.301471, 1.60044, 4.316023], [1.299376, 1.639738, 12.340475], [1.352016, 1.617415, 20.462987], [4.205102, 1.306536, 3.724484], [4.204317, 1.333257, 11.737206], [4.212576, 1.346641, 19.646103], [1.596091, 4.524608, 4.338024], [1.608282, 4.546625, 12.350632], [1.742551, 4.682921, 20.502298], [4.520925, 4.21462, 3.724969], [4.513222, 4.240145, 11.747362], [4.598612, 4.209468, 19.684986], [5.425682, 5.767262, 6.007609], [5.427346, 5.788588, 14.035719], [3.327873, 2.834528, 6.016763], [3.329558, 2.852686, 14.044984], [3.464863, 2.653713, 22.010585], [-0.085473, -0.040139, -0.075734], [5.816866, 0.020294, 8.029279], [5.815978, 0.029785, 16.068627], [2.907366, 2.929794, 8.029279], [2.900713, 2.947185, 16.064881], [5.813086, -0.002162, 4.005609], [5.815799, 0.030441, 12.043919], [5.779335, 0.064332, 20.096248], [2.901925, 2.91886, 4.022926], [2.906299, 2.939941, 12.043919], [2.967984, 2.979467, 20.077827], [2.891054, 5.675792, 2.086626], [2.930203, 5.70234, 10.04694], [2.926464, 5.712218, 18.080615], [5.808447, 2.721602, 2.104639], [5.778561, 2.803134, 10.049346], [5.775883, 2.78783, 18.02321], [2.882684, 0.15738, 6.022018], [2.882396, 0.177543, 14.040897], [0.03266, 3.053347, 6.020255], [0.034037, 3.076749, 14.038491], [0.069878, 3.21278, 22.026369], [1.250843, 1.727015, 23.49893], [1.099396, 1.856749, 31.748598], [1.107293, 1.851232, 39.970587], [3.919194, 1.050644, 24.55551], [3.917728, 1.092311, 32.906251], [3.945058, 1.108731, 41.145499], [4.026453, 1.01751, 0.245973], [1.858328, 4.794258, 23.543371], [1.889534, 4.838306, 31.833667], [1.887655, 4.83057, 40.048872], [4.773861, 4.030217, 24.641972], [4.707868, 4.073868, 32.99132], [4.687585, 4.098113, 41.244698], [4.84802, 3.965787, 0.233455], [0.846706, 0.293481, 26.19608], [0.829894, 0.304863, 34.427847], [0.880715, 0.312661, 42.653803], [2.125965, 3.405998, 26.176844], [2.120496, 3.37828, 34.427847], [2.125057, 3.379904, 42.658153], [1.113991, 1.858323, 28.876074], [1.099396, 1.85675, 37.107096], [1.199806, 1.790231, 45.43132], [3.920905, 1.113863, 27.669643], [3.917729, 1.092311, 35.949443], [4.024175, 1.133976, 44.135447], [1.86803, 4.828302, 28.811577], [1.889535, 4.838306, 37.022028], [1.981958, 4.864566, 45.235251], [4.685958, 4.115115, 27.556223], [4.707868, 4.073868, 35.864375], [4.739118, 4.081005, 44.105387], [5.080939, 5.721801, 22.016035], [4.970153, 5.627772, 30.300461], [4.97737, 5.625753, 38.543624], [5.055667, 5.662695, 46.779934], [3.690386, 2.557136, 30.299524], [3.686766, 2.552338, 38.543624], [3.684959, 2.561071, 46.732169], [5.868619, 0.0904, 24.137484], [5.813132, 0.055808, 32.369959], [5.831366, 0.054462, 40.603195], [2.877008, 2.967091, 24.106369], [2.903632, 2.965308, 32.369959], [2.896492, 2.965876, 40.60658], [2.960685, 2.939212, -0.038174], [5.813282, 0.07309, 28.239152], [5.813132, 0.055808, 36.485735], [5.891419, 0.046825, 44.695634], [2.908729, 2.980166, 28.238177], [2.903632, 2.965309, 36.485735], [2.904421, 2.960253, 44.695968], [2.973726, 5.622153, 26.149356], [2.952492, 5.601453, 34.427847], [3.006225, 5.596967, 42.673955], [5.75275, 2.81444, 26.148262], [5.740468, 2.773397, 34.427847], [5.712524, 2.76187, 42.655877], [2.793074, 0.398328, 22.137427], [2.846041, 0.334183, 30.311603], [2.854772, 0.329164, 38.543624], [2.850331, 0.361783, 46.797771], [0.080561, 3.16295, 30.308524], [0.066794, 3.15722, 38.543624], [0.036793, 3.113308, 46.858715]]}}, "run_times": ["r²SCAN relaxation of a strained layer in the DFT code, 4 runs (20 atoms): 78 to 277 s each on 16 vCPUs (AMD EPYC, Intel Xeon).", "r²SCAN bands and permittivity of a strained layer in the DFT code, 2 runs (20 atoms): 82 to 109 s each on 16 vCPUs (AMD EPYC).", "r²SCAN, HSE06, dielectric-dependent hybrid and spin–orbit levels of a strained layer in the DFT code, 2 runs (20 atoms): 231 to 324 s each on 16 vCPUs (AMD EPYC, Intel Xeon).", "r²SCAN relaxation of the superlattice (120 atoms): 521 s on 16 vCPUs (Intel Xeon)."]}